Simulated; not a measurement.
{"formula": "Ca3Ni4Ga2", "space_group": "C2/m", "property": "relaxed structure and formation energy", "method": {"name": "r²SCAN", "program": "dft", "known_error": "On alloys and other crystals with few anions or none in our tests, it missed measured formation enthalpies by 0.05 eV per atom and volumes by 1.5% on average. Its competing phases and elements may have used any of our builds. Put on one zero, their energies agreed within 0.13 meV per atom in nine of ten, but about one magnetic run in fifty ended in another state."}, "notes": ["A learned potential took the relaxation's first steps, and DFT finished it. No distortion of lower symmetry was looked for, except any that an order of spins or orbitals brings, so the crystal may be unstable against one.", "The hull is built from a list of measured and predicted phases of these elements, in the same method. Most of those were relaxed by a learned potential and then loosely by DFT, which in a few left the potential's cell as it was.", "In our tests the cohesive energies of 22 transition metals missed by 0.4 eV per atom on average, and a compound carries its elements' errors in proportion.", "The states at the Fermi level are averaged over about 0.1 eV.", "A label such as Ca1 counts that element's sites, in the structure's order.", "The formation energy is relative to fcc Ca, ferromagnetic fcc Ni and α-Ga.", "Our list of phases has no other structure of this formula, so none was compared."], "structure": {"cell": {"a": 10.247, "b": 4.075, "c": 8.15, "beta": 102.48}, "sites": [["Ca", "2a", 0, 0, 0], ["Ca", "4i", 0.3779, 0, 0.6191], ["Ni", "4i", 0.0903, 0, 0.6389], ["Ni", "4i", 0.2556, 0, 0.9167], ["Ga", "4i", 0.3188, 0, 0.2219]], "relaxed_in": "r²SCAN", "before_relaxation": {"source": "a calculated one from the Open Quantum Materials Database", "space_group": "C2/m", "cell": {"a": 10.297, "b": 4.138, "c": 8.199, "beta": 102.08}, "sites": [["Ca", "2a", 0, 0, 0], ["Ca", "4i", 0.3773, 0, 0.6194], ["Ni", "4i", 0.0889, 0, 0.6374], ["Ni", "4i", 0.2567, 0, 0.9169], ["Ga", "4i", 0.3192, 0, 0.2231]]}}, "values": {"formation_energy_eV_per_atom": -0.364, "energy_above_hull_meV_per_atom": 0, "cohesive_energy_eV_per_atom": 3.76, "band_gap_eV": 0.0, "states_at_fermi_level_per_eV_per_atom": 0.54, "unenhanced_sommerfeld_coefficient_mJ_per_K2_per_mol_of_atoms": 1.27, "density_g_per_cm3": 4.94, "volume_Å3_per_atom": 18.46, "magnetic_order": "none", "dimensions_of_bonding": 3, "is_polar": false, "nearest_neighbours_Å": {"Ni–Ga": 2.37, "Ca–Ni": 2.84}, "neighbours": {"Ca1": "8 Ni (2 at 2.84, 4 at 3.19 and 2 at 3.27 Å, the nearest two 180° apart), 6 Ga (2 at 3.37 and 4 at 3.51 Å) and 4 Ca at 3.70 Å", "Ca2": "6 Ni (3 at 2.96, 1 at 2.99 and 2 at 3.00 Å), 4 Ga (1 at 3.10, 1 at 3.16 and 2 at 3.32 Å) and 5 Ca (1 at 3.48, 2 at 3.55 and 2 at 3.70 Å)", "Ni1": "2 Ga at 2.42 Å, 2 Ni at 2.52 and 2.60 Å and 6 Ca at 2.96 to 3.27 Å", "Ni2": "3 Ga (2 at 2.37 and 1 at 2.43 Å), 3 Ni (2 at 2.47 and 1 at 2.52 Å) and 4 Ca (1 at 2.84, 1 at 2.96 and 2 at 3.19 Å)", "Ga": "5 Ni (2 at 2.37, 2 at 2.42 and 1 at 2.43 Å) and 7 Ca at 3.10 to 3.51 Å [distorted icosahedron]"}, "lowest_mixture_of_other_formulas": [{"formula": "Ca3Ni4Ga4", "space_group": "I-43m", "share_of_atoms": 0.407, "formation_energy_eV_per_atom": -0.508, "structure_is_from": "the Materials Project"}, {"formula": "Ca2Ni2Ga", "space_group": "C2/c", "share_of_atoms": 0.37, "formation_energy_eV_per_atom": -0.335, "structure_is_by_analogy": true}, {"formula": "CaNi2", "space_group": "Fd-3m", "share_of_atoms": 0.222, "formation_energy_eV_per_atom": -0.121, "structure_is_from": "the Materials Project"}], "energy_above_that_mixture_meV_per_atom": -6}, "notes_on_the_results": {"notes": ["The relaxed crystal is itself among the listed phases, one from OQMD.", "No lower state came from starting with parallel or opposed spins."]}, "run_times": {"relaxation_and_ground_state": ["The learned potential PET-OMat, first guess at the structure, which DFT may not use (9 atoms): 9 s on 4 vCPUs (AMD EPYC).", "r²SCAN single point, 3 runs (9 atoms): from 11 s (200 k-points, light settings) to 18 s (60 k-points, spin-polarised) on 4 vCPUs (AMD EPYC), summing to 44 s.", "r²SCAN single point, 9 runs: from 9 s (9 atoms, 200 k-points, spin-polarised, light settings) to 15 s (18 atoms, 120 k-points, spin-polarised, light settings) on 16 vCPUs (AMD EPYC), summing to 1.8 min.", "r²SCAN relaxation (9 atoms, 240 k-points, 5 steps): 13 s on 16 vCPUs (AMD EPYC).", "r²SCAN single point with band energies (9 atoms, 300 k-points, bands at 369 k-points): 20 s on 16 vCPUs (AMD EPYC).", "Together these used 40 vCPU-minutes."]}}